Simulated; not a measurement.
{"formula": "MgSiO3", "space_group": "C2/c", "property": "lattice thermal conductivity", "of": {"temperature_K": 600}, "method": {"name": "the phonons' Boltzmann equation with three-phonon, four-phonon and isotope scattering, and wave-like tunnelling between branches, on forces from r²SCAN", "program": "The DFT code, phono3py 4.13 and FourPhonon 1.3, with our own scripts for the force constants", "known_error": "In our test of r²SCAN near 300 K on 44 crystals that are bonded in three dimensions, it lay typically 13% above single crystals' measured values and 50% above polycrystals', and one in ten was off by a factor of 2."}, "notes": ["The crystal is taken as perfectly ordered, and any mixing of its elements on one kind of site, as in a solid solution, would usually lower the conductivity, and greatly if their masses differ widely.", "The conductivity is a mean over directions, for the perfect lattice as it is at 0 K, whether or not that survives to this temperature.", "The force constants were fitted to the forces in 70 randomly displaced supercells, with Born charges found by perturbation theory with r²SCAN.", "The strongest bonds set the cubic forces' share, which says little of a loosely held atom.", "The carriers' medians are weighted by the heat that each mode carries, and that of the free path needn't be the product of the other two. These medians follow whichever modes still carry the heat, so more scattering can raise them.", "Branches are counted from the lowest at each wavevector.", "The phonons' mesh has 350 wavevectors, and a listed mode's share of the heat is that of all its equivalent wavevectors together. The modes nearest Γ also stand for the longer waves that the mesh misses, so their shares, and those of the lowest frequencies, depend on the mesh.", "Tunnelling between branches is in the conductivity, and is left out of the shares of the heat and of the medians.", "The grains' walls are taken to scatter every phonon. The values by axis within one grain have the bulk crystal's tunnelling.", "An element's sites are numbered in the order in which the structure lists them.", "Wavevectors q are in the reciprocal axes of the conventional cell.", "The remaining notes are on the crystal's structure and ground state.", "The gap in r²SCAN is typically 20 to 30% too narrow, by our tests."], "values": {"conductivity_W_per_m_K": 4.5, "conductivity_by_axis_W_per_m_K": {"a": 3.7, "b": 3.3, "c": 6.3}, "principal_conductivities_W_per_m_K": [3.3, 3.7, 6.5], "isotopically_pure_conductivity_W_per_m_K": 4.5, "conductivity_in_100_nm_grains_W_per_m_K": 3.8, "conductivity_by_axis_within_one_100_nm_grain_W_per_m_K": {"a": 3.1, "b": 2.6, "c": 5.5}, "frequency_below_which_heat_is_carried_in_100_nm_grains_cm-1": {"50%": 123, "90%": 467}, "percent_of_heat_by_the_lowest_three_branches_in_100_nm_grains": 57, "lattice_thermal_diffusivity_mm2_per_s": 1.3, "isochoric_heat_capacity_MJ_per_m3_K": 3.34, "heat_carriers": {"median_free_path_nm": 11, "median_speed_km_per_s": 4.2, "median_lifetime_ps": 2.3, "percent_of_heat_capacity_that_carries_half_the_heat": 0.77}, "frequency_below_which_heat_is_carried_cm-1": {"50%": 98, "90%": 419}, "percent_of_heat_by_frequency_cm-1": {"0 to 100": 51, "100 to 200": 22, "200 to 300": 11, "300 to 400": 5, "400 to 500": 4, "500 to 600": 2, "over 600": 5}, "percent_of_heat_by_branch": {"1": 22, "2": 27, "3": 16, "4": 2, "5": 2, "6": 2, "7 to 60": 28}, "modes_that_carry_the_most_heat": [{"branch": 2, "at": "q = (0, 1/5, 0)", "equivalent_wavevectors": 2, "frequency_cm-1": 39, "speed_km_per_s": 5.0, "lifetime_ps": 34, "percent_of_heat": 4.8}, {"branch": 1, "at": "q = (0, 0, 1/7)", "equivalent_wavevectors": 2, "frequency_cm-1": 48, "speed_km_per_s": 5.2, "lifetime_ps": 24, "percent_of_heat": 4.2}, {"branch": 3, "at": "q = (1/5, 0, 0)", "equivalent_wavevectors": 2, "frequency_cm-1": 65, "speed_km_per_s": 8.9, "lifetime_ps": 8.5, "percent_of_heat": 3.3}, {"branch": 2, "at": "q = (0, 0, 1/7)", "equivalent_wavevectors": 2, "frequency_cm-1": 50, "speed_km_per_s": 5.0, "lifetime_ps": 17, "percent_of_heat": 2.8}, {"branch": 1, "at": "q = (1/5, 1/5, −1/7)", "equivalent_wavevectors": 4, "frequency_cm-1": 49, "speed_km_per_s": 3.9, "lifetime_ps": 15, "percent_of_heat": 2.3}, {"branch": 1, "at": "q = (1/5, 1/5, 0)", "equivalent_wavevectors": 4, "frequency_cm-1": 45, "speed_km_per_s": 4.4, "lifetime_ps": 9.5, "percent_of_heat": 1.8}, {"branch": 3, "at": "q = (1/5, 0, −1/7)", "equivalent_wavevectors": 2, "frequency_cm-1": 77, "speed_km_per_s": 7.5, "lifetime_ps": 4.7, "percent_of_heat": 1.7}, {"branch": 2, "at": "q = (2/5, 1/5, −1/7)", "equivalent_wavevectors": 4, "frequency_cm-1": 84, "speed_km_per_s": 5.0, "lifetime_ps": 7.9, "percent_of_heat": 1.6}], "heat_capacity_weighted_anharmonic_linewidth_percent_of_frequency": 3.2, "cubic_forces_at_classical_thermal_displacements_percent_of_harmonic": 19, "four_phonon_percent_of_heat_carrying_phonons_scattering": 14, "tunnelling_percent_of_conductivity": 22}, "structure": {"cell": {"a": 10.064, "b": 8.719, "c": 5.309, "beta": 112.5}, "sites": [["Mg", "4e", 0, 0.0976, 0.25], ["Mg", "4e", 0, 0.7378, 0.25], ["Si", "8f", 0.2081, 0.4097, 0.2039], ["O", "8f", 0.1183, 0.0931, 0.6647], ["O", "8f", 0.1222, 0.2521, 0.1579], ["O", "8f", 0.1513, 0.4709, 0.8827]], "relaxed_in": "r²SCAN", "starting_structure": "a calculated one from the Materials Project"}, "ground_state": {"method": "r²SCAN", "program": "dft", "energy_above_hull_meV_per_atom": 7, "magnetic_order": "none"}, "notes_on_the_results": {"notes": ["The direction of the lowest principal value lies along b.", "The conductivity would be 14% higher without four-phonon scattering, and unchanged in the relaxation-time approximation.", "Our own correction for the longest sound waves, which phono3py's mesh samples poorly, gives 12% of the conductivity.", "Tunnelling isn't calculated again for the mean values without four-phonon scattering, with one isotope of each element and in grains, but is held at 0.98 W/(m K).", "By the fitted force constants, the lowest optical mode at Γ is 117 cm⁻¹, with 73% of its kinetic energy on O (65% on O3) and 26% on Si; and the lowest mode of the waves that double the cell, at the zone-boundary point q = (1, 0, 0), is 87 cm⁻¹, with 63% of its kinetic energy on O (35% on O2 and 22% on O3), 25% on Si and 12% on Mg (12% on Mg2).", "A separate calculation of its harmonic spectrum, by frozen waves, found no imaginary mode at its own wavevectors.", "The remaining notes are on the crystal's structure and ground state.", "The crystal lies 7 meV per atom above another structure of this formula, a measured one (COD 1548551) in space group P2_1/c."]}, "run_times": {"this_property": ["Drawing of randomly displaced supercells: 3 s on 4 vCPUs (AMD EPYC).", "r²SCAN single point, 68 runs: from 7 s (60 atoms, 2×2×2 k-mesh) to 20 s (100 atoms, 2×2×2 k-mesh) on 16 vCPUs (AMD EPYC), summing to 13 min.", "r²SCAN single point, 6 runs: from 14 s (60 atoms, 6 k-points) to 16 s (100 atoms, 2 k-points) on 4 vCPUs (AMD EPYC), summing to 88 s.", "r²SCAN DFPT permittivity and Born charges with their ground state (20 atoms, 45 k-points, further k-points of its own for the field's response): 19 s on 4 vCPUs (AMD EPYC 9R45).", "phono3py and FourPhonon, phonon Boltzmann transport with three-phonon scattering and randomly sampled four-phonon processes, after a fit of force constants to given forces (20 atoms, 350 three-phonon q-points): 4.7 min on 16 vCPUs (AMD EPYC).", "Together these used 4.9 vCPU-hours."]}}